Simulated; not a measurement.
{"formula": "SrMnRuP2", "space_group": "I-4m2", "property": "band gap", "method": {"name": "HSE06, without phonons or spin–orbit coupling", "program": "dft", "known_error": "In our tests HSE06 closed several narrow gaps, of up to 0.3 eV, and an optical one of 0.75 eV. A zero can also be false where the real crystal has a lower symmetry."}, "notes": ["The run keeps the crystal's symmetry, so it could miss a gap that needs orbitals or charges to order.", "The remaining notes are on the crystal's structure and ground state.", "r²SCAN can give a metal moments that are too large, or that the real one lacks, and can choose the wrong order."], "caution": "The crystal's structure or ground state is in some doubt; see the notes after the results.", "values": {"band_gap_eV": 0.0}, "structure": {"cell": {"a": 3.921, "c": 11.912}, "sites": [["Sr", "2a", 0, 0, 0], ["Mn", "2c", 0, 0.5, 0.25], ["Ru", "2d", 0, 0.5, 0.75], ["P", "4e", 0, 0, 0.3573]], "relaxed_in": "r²SCAN", "starting_structure": "a calculated one from the Open Quantum Materials Database"}, "ground_state": {"method": "r²SCAN", "program": "dft", "energy_above_hull_meV_per_atom": 100, "band_gap_eV": 0.0, "magnetic_order": "antiferromagnetic", "kind_of_order_is_decided_in_this_method": false}, "notes_on_the_results": {"notes": ["The remaining notes are on the crystal's structure and ground state.", "The magnetic order is undecided, since the lowest states are too close to rank with confidence.", "In its magnetic order, a distortion strains the crystal by up to 0.5% and shifts atoms by up to 0.03 Å, which is averaged out in the structure that is given."]}, "run_times": {"this_property": ["HSE06 single point with band energies (10 atoms, 108 k-points, bands at 9 k-points, spin-polarised): 71 s on 16 vCPUs (AMD EPYC).", "HSE06 single point (10 atoms, 108 k-points, spin-polarised): 40 s on 16 vCPUs (AMD EPYC).", "Together these used 30 vCPU-minutes."]}}